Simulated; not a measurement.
{"film": "amorphous In–Ga–Zn oxide (In:Ga:Zn = 10:1:1)", "defect": "one added H", "method": "Plane-wave PAW DFT in VASP 6.6.1, with the potentials In_d, Ga_d_GW, Zn, O and H, at 450 eV, in a periodic amorphous cell of about 72 metal atoms, made self-consistent at the one k-point (¼, ¼, ¼). Each run begins with a rough one in PBEsol, which in a charged cell gives a BRMIX warning, as it starts from neutral atoms. Every run is a single point at a structure that r²SCAN relaxed in our DFT code, in a cell that a learned potential had quenched. A defect's structure is a minimum from a search about one site. It needn't be the lowest there, nor its charge the stable one. The cell has one defect for about 100 O, and a uniform background cancels any charge. Its O are matched to the perfect film's by the least movement, which also names any vacant site, and a distance from the defect is from the nearest of that site and its H. r²SCAN and LAK are meta-GGAs, and HSE06 is a screened hybrid. A shift is a core electron's binding energy, as XPS sees it, less its element's mean in the perfect cell. An initial-state shift has no hole, and is that of the depth of r²SCAN's 1s level, for the metals too. A shift with the hole comes from the cost in total energy of taking an electron from one atom's O 1s, In 3d, Ga 2p or Zn 2p shell and out of the cell, while the valence electrons relax, without spin, and the atoms and the other core electrons are held. That cost less the 1s level's depth is set against its mean over eight O, or two atoms of that metal, drawn at random from the perfect cell, and the difference is added to the initial-state shift. A defect's cell is aligned with the perfect one on the levels of the half of the atoms that lie furthest from the defect. The atoms described are any hydroxyl's O, the nearest metal to any H on metal and, where electrons are trapped, the nearby metal or pair of metals whose spheres gain most s electrons in r²SCAN. Beside an H, those must also match the metals that hold the electrons in our DFT code. If that leaves no O or no metal, the most changed one is added, which is that within 4 Å whose 1s level the defect moves most, up or down. In, Ga and Zn count as bonded to O within 2.65, 2.35 and 2.5 Å, and to H within 2.45, 2.2 and 2.25, and H to O within 1.3.", "film's_making": "The film is modelled by 7 cubic, periodic and stoichiometric cells of 177 atoms, with no surface and no hydrogen of their own. A learned potential cooled each from a melt, at 30 K/ps from 1,900 to 700 K, at no pressure. Most compositions were cooled more slowly, but those like this one then tend to crystallise. 1 more of this film's cells was dropped for beginning to crystallise. r²SCAN relaxed the cells to zero pressure, though a cube keeps a shear stress of about 1 GPa, and aged them: it put a vacancy (neutral, and +2) or a proton at each O, or a hydride beside each metal atom, relaxed, undid that and relaxed again, and kept any form that was over 0.04 eV lower with no O–O or metal–metal bond. A wider search can still find lower ones. A sputtered or ALD film isn't made so, and its structure may differ.", "known_errors": "An initial-state shift can have the wrong sign beside a defect: in our first 450 or so defects, r²SCAN's hole added 0.4 to 1.0 eV at a hydroxyl, and took 0.3 to 1.0 eV from a metal with trapped electrons, 0.2 ± 0.1 from a hydride's metal and 0.1 ± 0.2 from an O beside a vacancy. Beside a charged defect that was alone, with no free carriers, the shifts would be roughly 0.2 eV higher for each positive charge and lower for each negative one, which can be 100% of them, and that isn't added. The few drawn atoms leave the zero of the shifts with a hole unsure by about 0.04 eV, or 8% of a shift of 0.5 eV. In five defects' cells, a cutoff of 600 eV or four k-points moved r²SCAN's shifts by at most 0.01 eV, or 2% of their mean size. Between gases, such shifts were within about 5% of those of PySCF with all electrons, though each metal had only two or three gases. No larger cell was tried, and no second code has repeated a film.", "lab_check": "Against hydroxyls' measured O 1s shifts in eight crystalline hydroxides and oxyhydroxides, r²SCAN's were 14% (0.16 eV) off on average, mostly too small, which passes our bar of 25%. LAK's and HSE06's were 12% off. In amorphous InGaZnO₄, ZnGa₂O₄ and ZnAl₂O₄, seven separations of O 1s from a metal's line, less the same in that metal's own oxide, were 92% (0.23 eV) off in r²SCAN, which misses that bar, though the sources themselves scatter by 0.1 to 0.3 eV. The shifts of metal–metal bonds in GaSe and InSe had the right sign and were 33% too small, but are too few for a test. No shift at a vacancy or a hydride was checked.", "series": "XPS shifts: added H atoms in amorphous In–Ga–Zn oxide (In:Ga:Zn = 10:1:1)", "cell": {"name": "cell 7, site 116", "atoms_with_no_defect": "In60 Ga6 Zn6 O105", "side_Å": 13.43, "film's_density_g/cm³": 6.57}, "charge": "−1", "hydrogen_is": "a hydroxyl", "atoms_within_4_Å_of_the_defect_or_described_below,_by_their_numbers_in_this_cell,_xyz_in_Å": "H 177: 0.00 0.00 0.00; O 106: 0.33 -0.49 -0.77; O 81: -0.33 2.21 -0.83; In 26: -0.67 1.76 1.65; In 51: -1.33 -1.73 -1.46; In 22: 1.36 1.43 -1.82; O 175: 2.37 1.10 0.65; In 5: 2.51 -1.02 0.05; O 130: 1.39 -2.05 1.50; In 12: 0.67 -0.60 2.87; Ga 62: -2.05 1.79 -1.46; O 116: -1.93 0.23 -2.42; O 140: -2.85 -1.52 0.32; O 88: -1.12 -1.79 2.69; O 78: 3.12 0.13 -1.62; O 75: -0.94 -3.43 -0.09; O 84: 2.06 -2.65 -1.27; O 74: -3.26 1.59 -0.09; Ga 65: -1.93 -2.78 1.39; Ga 64: 2.32 1.96 2.30; Zn 68: 1.10 -3.68 0.03; O 87: -0.47 -1.99 -3.32", "about_this_form": ["In r²SCAN this form's highest filled level lies over the conduction edge or within 0.3 eV of it, so in a larger cell the band may take its electrons.", "Its H is bonded as at charge +1, and metals nearby trap the two further electrons. Except in Ga-rich films with no In, such forms nearly always lie over their site's form at +1 in HSE06, even with the Fermi level at the conduction edge.", "The film doesn't go back once this defect is undone, so its changes include a lasting rearrangement."], "atoms": [{"line": "O 1s of atom 106", "is": "a hydroxyl's O", "neighbours_(and_how_many_O_each_metal_has)": "In at 2.19 Å (6 O), In at 2.39 Å (6 O), In at 2.42 Å (6 O); H at 0.972 Å", "from_the_defect_Å": 0.97, "in_the_perfect_film": "Ga at 1.99 Å (5 O), In at 2.05 Å (6 O), In at 2.08 Å (6 O)", "moved_from_there_Å": 2.58, "initial-state_shift_in_r²SCAN_eV": 0.56, "of_which_the_change_from_the_perfect_film_eV": 0.41, "shift_with_the_hole_eV": {"r²SCAN": 1.07, "LAK": 1.17, "HSE06": 1.04}}, {"line": "In 3d of atom 26", "is": "a metal with a share of the trapped electrons", "neighbours": "O at 2.04, 2.29, 2.41 and 2.55 Å; nearest metal In at 2.98 Å", "from_the_defect_Å": 2.51, "in_the_perfect_film": "O at 2.05, 2.05, 2.23, 2.28, 2.38 and 2.40 Å; nearest metal Ga at 3.10 Å", "moved_from_there_Å": 0.3, "s_electrons_gained_in_r²SCAN": 0.23, "initial-state_shift_in_r²SCAN_eV": 0.51, "of_which_the_change_from_the_perfect_film_eV": 0.3, "shift_with_the_hole_eV": {"r²SCAN": -0.15, "LAK": -0.15, "HSE06": -0.21}}], "other_atoms_within_4_Å": {"columns": "the atom (and its neighbours), its distance from the defect in Å, its initial-state shift in r²SCAN, and the change in that from the perfect film, in eV", "rows": ["O 81 (In3Ga) 2.38 0.22 0.16", "In 51 (6 O, was 5 O) 2.63 0.43 -0.40", "In 22 (6 O, was 5 O) 2.69 0.02 0.18", "O 175 (In2Ga) 2.70 -0.22 0.46", "In 5 (6 O, was 5 O) 2.71 -0.58 -0.25", "O 130 (In3Zn) 2.89 0.02 -0.25", "In 12 (5 O, was 6 O) 3.01 0.17 0.14", "Ga 62 (4 O, was 5 O) 3.09 0.04 0.01", "O 116 (In3Ga) 3.11 0.47 -0.06", "O 140 (In2GaZn) 3.24 0.53 -0.06", "O 88 (In2Ga) 3.43 -0.15 -0.14", "O 78 (In4) 3.51 -0.14 -0.25", "O 75 (In2GaZn) 3.55 0.71 -0.27", "O 84 (In2Zn, was In3Zn) 3.59 -0.89 -0.48", "O 74 (In3Ga) 3.63 0.19 0.10", "Ga 65 (4 O) 3.66 0.24 -0.15", "Ga 64 (4 O, was 5 O) 3.81 -0.04 0.33", "Zn 68 (5 O, was 4 O) 3.84 -0.44 -0.48", "O 87 (In3) 3.90 -0.40 -0.23"]}, "initial-state_shifts_in_r²SCAN_of_the_cell's_104_O_other_than_a_hydroxyl's": {"mean_change_from_the_perfect_film_of_the_11_within_4_Å_eV": -0.09, "greatest_eV": {"here": 0.74, "at_the_same_sites_in_the_perfect_film": 0.99}, "number_over_+0.8_eV": {"here": 0, "at_the_same_sites_in_the_perfect_film": 1}}, "rough_addition_to_the_shifts_beside_the_defect_if_it_were_alone,_with_no_background_or_free_carriers,_as_a_point_charge_in_the_film's_calculated_static_permittivity_eV": -0.17, "mean_seconds_for_one_hole_on_16_vCPUs,_with_the_last_two_starting_from_r²SCAN's_orbitals": {"the start in PBEsol": 275, "r²SCAN": 424, "LAK": 510, "HSE06": 2738}, "run_times": ["r²SCAN ground state, with core levels and field gradients, in VASP, 2 runs (177 to 178 atoms): 436 to 959 s each on 16 vCPUs (AMD EPYC).", "single points with a core hole in r²SCAN, then LAK, then HSE06, in VASP, 2 runs (178 atoms): 3,744 to 4,155 s each on 16 vCPUs (AMD EPYC, Intel Xeon).", "LAK ground state, with core levels and field gradients, in VASP (178 atoms): 1,323 s on 16 vCPUs (Intel Xeon).", "HSE06 ground state, with core levels and field gradients, in VASP (178 atoms): 4,163 s on 16 vCPUs (AMD EPYC)."]}